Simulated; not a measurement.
{"formula": "Sr3Cu3(PO4)4", "space_group": "P2_1/c", "property": "core-level binding energy in X-ray photoemission", "of": {"line": "O 1s"}, "method": {"name": "HSE06 without the valence electrons' spin–orbit coupling, with a core electron taken out of one atom in a supercell of 104 atoms, and the valence electrons relaxed (ΔSCF)", "program": "dft", "known_error": "In our tests without moments, this calculation in HSE06 missed 25 measured lines of B to Ti by 0.45 eV on average, mostly on the low side."}, "notes": ["The spins were started in the crystal's ferrimagnetic order.", "Counted from the valence band's top, an energy tells as much of that top as of the atom's charge, and a spectrum that is counted from the Fermi level would lie higher.", "The sites of O are numbered as the structure lists them, and a value without a site is the mean over its atoms.", "The energies are the calculation's own, with no measured line to set their scale. In the supercell, the DFT code's search for a lower state of the electrons was off. Satellites, vibrations and surfaces are left out.", "The remaining notes are on the crystal's structure and ground state.", "r²SCAN can choose the wrong magnetic order, or give one to a crystal that really has none."], "caution": "The crystal's structure or ground state is in some doubt; see the notes after the results.", "structure": {"cell": {"a": 9.23, "b": 4.936, "c": 17.338, "beta": 119.78}, "sites": [["Sr", "2a", 0, 0, 0], ["Sr", "4e", 0.3067, 0.034, 0.2638], ["Cu", "2d", 0.5, 0, 0.5], ["Cu", "4e", 0.2061, 0.5349, 0.3789], ["P", "4e", 0.0333, 0.5234, 0.1637], ["P", "4e", 0.4387, 0.5115, 0.5871], ["O", "4e", 0.0213, 0.6698, 0.6439], ["O", "4e", 0.0935, 0.1322, 0.6094], ["O", "4e", 0.1364, 0.5752, 0.85], ["O", "4e", 0.1749, 0.0165, 0.7625], ["O", "4e", 0.2697, 0.5674, 0.5036], ["O", "4e", 0.4256, 0.1904, 0.9191], ["O", "4e", 0.4358, 0.5888, 0.6709], ["O", "4e", 0.4928, 0.212, 0.5922]], "relaxed_in": "r²SCAN", "starting_structure": "a calculated one from the Materials Project"}, "values": {"binding_energy_from_the_valence_band_top_eV": 527.93, "binding_energy_from_the_valence_band_top_by_site_eV": {"O1": 527.73, "O2": 527.28, "O3": 527.68, "O4": 527.89, "O5": 528.28, "O6": 528.48, "O7": 527.81, "O8": 528.29}, "counted_from": "the valence band's top"}, "ground_state": {"method": "r²SCAN", "program": "dft", "energy_above_hull_meV_per_atom": 6, "magnetic_order": "ferrimagnetic", "kind_of_order_is_decided_in_this_method": false}, "notes_on_the_results": {"notes": ["The same calculation in plain r²SCAN gives a mean of 529.88 eV. Part of that difference is the core's own, and alike in all of the element's crystals.", "The hole leaves the supercell charged. The DFT code adds 0.52 eV for its periodic images, with the electrons' permittivity of 3.0 to 3.6 that it gives in PBEsol+U.", "The remaining notes are on the crystal's structure and ground state.", "The magnetic order is undecided, since the lowest states are too close to rank with confidence.", "Without a U, the gap in r²SCAN of a compound with moments on an open d shell can be several times too narrow."]}, "run_times": {"this_property": ["HSE06 single point (52 atoms, 18 k-points, spin-polarised): 2.5 min on 16 vCPUs (AMD EPYC).", "PBEsol+U DFPT permittivity and Born charges with their ground state (52 atoms, 30 k-points, further k-points of its own for the field's response, spin-polarised): 4.0 min on 16 vCPUs (AMD EPYC).", "pydefect, image-charge correction: 2 s on 4 vCPUs (AMD EPYC).", "HSE06 ΔSCF core-level binding energy from a ground state and a core-hole run, 8 runs (104 atoms, 9 k-points, spin-polarised): 84 min to 3.2 h each on 32 vCPUs, summing to 18 h.", "r²SCAN single point (52 atoms, 18 k-points, spin-polarised): 16 s on 16 vCPUs (AMD EPYC).", "r²SCAN ΔSCF core-level binding energy from a ground state and a core-hole run, 8 runs (104 atoms, 9 k-points, spin-polarised): 5.7 to 20 min each on 16 vCPUs, summing to 97 min.", "Together these used 607 vCPU-hours."]}}